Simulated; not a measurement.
{"formula": "ScMg4Zn5", "space_group": "P4/mmm", "property": "relaxed structure and formation energy", "method": {"name": "r²SCAN", "program": "dft", "known_error": "On alloys and other crystals with few anions or none in our tests, it missed measured formation enthalpies by 0.05 eV per atom and volumes by 1.5% on average. Its competing phases and elements may have used any of our builds. Put on one zero, their energies agreed within 0.13 meV per atom in nine of ten, but about one magnetic run in fifty ended in another state."}, "notes": ["A learned potential took the relaxation's first steps, and DFT finished it. No distortion of lower symmetry was looked for, except any that an order of spins or orbitals brings, so the crystal may be unstable against one.", "The hull is built from a list of measured and predicted phases of these elements, in the same method. Most of those were relaxed by a learned potential and then loosely by DFT, which in a few left the potential's cell as it was.", "In our tests the cohesive energies of 22 transition metals missed by 0.4 eV per atom on average, and a compound carries its elements' errors in proportion.", "The states at the Fermi level are averaged over about 0.1 eV.", "A label such as Mg1 counts that element's sites, in the structure's order.", "The formation energy is relative to hcp Sc (ferromagnetic in r²SCAN, unlike the real metal; the moments lower that metal by about 40 meV per Sc atom), hcp Mg and hcp Zn.", "Our list of phases has no other structure of this formula, so none was compared."], "caution": "Some of these results are doubtful; see the notes after them.", "values": {"formation_energy_eV_per_atom": -0.146, "energy_above_hull_meV_per_atom": 61, "cohesive_energy_eV_per_atom": 1.97, "band_gap_eV": 0.0, "states_at_fermi_level_per_eV_per_atom": 0.36, "unenhanced_sommerfeld_coefficient_mJ_per_K2_per_mol_of_atoms": 0.86, "density_g_per_cm3": 4.44, "volume_Å3_per_atom": 17.53, "magnetic_order": "ferromagnetic", "kind_of_order_is_decided_in_this_method": false, "net_moment_μB_per_formula_unit": 0.37, "dimensions_of_bonding": 3, "is_polar": false, "nearest_neighbours_Å": {"Mg–Zn": 2.82, "Sc–Zn": 2.88}, "neighbours": {"Sc": "8 Zn at 2.88 Å and 4 Sc at 3.24 Å", "Mg1": "8 Zn (4 at 2.82 and 4 at 2.83 Å) and 5 Mg (4 at 3.24 and 1 at 3.32 Å)", "Mg2": "8 Zn at 2.83 Å and 6 Mg (4 at 3.24 and 2 at 3.32 Å)", "Zn1": "8 Mg at 2.83 Å and 6 Zn (4 at 3.24 and 2 at 3.32 Å)", "Zn2": "4 Mg at 2.82 Å, 4 Sc at 2.88 Å and 5 Zn (4 at 3.24 and 1 at 3.30 Å)", "Zn3": "8 Mg at 2.83 Å and 6 Zn (4 at 3.24, 1 at 3.30 and 1 at 3.32 Å)"}, "shortest_distances_of_other_pairs_Å": {"Sc–Mg": 3.39}, "lowest_mixture_of_other_formulas": [{"formula": "MgZn2", "space_group": "P6_3/mmc", "share_of_atoms": 0.45, "formation_energy_eV_per_atom": -0.165, "structure_is_from": "the Materials Project"}, {"formula": "ScMgZn2", "space_group": "Fm-3m", "share_of_atoms": 0.4, "formation_energy_eV_per_atom": -0.33, "structure_is_from": "the Materials Project"}, {"formula": "Mg", "share_of_atoms": 0.15}], "energy_above_that_mixture_meV_per_atom": 61}, "structure": {"cell": {"a": 3.235, "c": 16.75}, "sites": [["Sc", "1a", 0, 0, 0], ["Mg", "2g", 0, 0, 0.2024], ["Mg", "2g", 0, 0, 0.4009], ["Zn", "1d", 0.5, 0.5, 0.5], ["Zn", "2h", 0.5, 0.5, 0.1044], ["Zn", "2h", 0.5, 0.5, 0.3016]], "relaxed_in": "r²SCAN", "before_relaxation": {"source": "a calculated one from the Alexandria database", "space_group": "P4/mmm", "cell": {"a": 3.345, "c": 16.185}, "sites": [["Sc", "1a", 0, 0, 0], ["Mg", "2g", 0, 0, 0.2035], ["Mg", "2g", 0, 0, 0.4012], ["Zn", "1d", 0.5, 0.5, 0.5], ["Zn", "2h", 0.5, 0.5, 0.105], ["Zn", "2h", 0.5, 0.5, 0.3028]]}}, "notes_on_the_results": {"notes": ["The magnetic order is undecided, since the lowest states are too close to rank with confidence. DFT often gives a metal weak moments that the real one lacks, so this one's may not be real."]}, "run_times": {"relaxation_and_ground_state": ["The learned potential PET-MAD, first guess at the structure, which DFT may not use (10 atoms): 14 s on 4 vCPUs (AMD EPYC).", "r²SCAN single point, 4 runs (10 atoms): from 10 s (50 k-points, spin-polarised) to 30 s (484 k-points, spin-polarised) on 4 vCPUs (AMD EPYC), summing to 67 s.", "r²SCAN single point, 6 runs (20 atoms, spin-polarised): from 8 s (128 k-points, light settings) to 24 s (242 k-points) on 16 vCPUs (AMD EPYC), summing to 73 s.", "r²SCAN relaxation, 3 runs (spin-polarised): from 16 s (10 atoms, 484 k-points, 5 steps) to 30 s (20 atoms, 242 k-points, 5 steps) on 16 vCPUs (AMD EPYC), summing to 71 s.", "r²SCAN single point with band energies (10 atoms, 484 k-points, bands at 141 k-points, spin-polarised): 16 s on 16 vCPUs (AMD EPYC).", "Together these used 48 vCPU-minutes."]}}